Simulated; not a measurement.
{"formula": "La3Pt4In7", "space_group": "C2/m", "property": "Bader charges", "method": {"name": "r²SCAN, with Bader's analysis of the density", "program": "our DFT code", "known_error": "In our tests on over 100 crystals, our DFT code's and VASP's mean charges of an element differed by 0.01 e in the median, and by about 0.3 e at most, in perchlorates, where our DFT code's match a calculation with all the electrons."}, "notes": ["Sites are numbered by element in the order of the structure's list, and are given only where an element's atoms differ by 0.05 e or more.", "A Bader charge is not an oxidation state: in a salt it's usually smaller, and in an alloy it also counts how the atoms share the space.", "Our own script averages the atoms' charges, and gives any maximum of the density on a bond between two like atoms of a non-metal or metalloid to those atoms.", "Electrons between the atoms, as in an electride, count as an atom's unless the density has a maximum there.", "The values leave out spin–orbit coupling."], "structure": {"cell": {"a": 16.855, "b": 4.541, "c": 10.205, "beta": 123.81}, "sites": [["La", "2a", 0, 0, 0], ["La", "4i", 0.3077, 0, 0.2986], ["Pt", "4i", 0.1184, 0, 0.8441], ["Pt", "4i", 0.3384, 0, 0.7262], ["In", "2c", 0, 0, 0.5], ["In", "4i", 0.162, 0, 0.4294], ["In", "4i", 0.3186, 0, 0.9719], ["In", "4i", 0.4944, 0, 0.7121]], "relaxed_in": "r²SCAN", "starting_structure": "a calculated one from the Alexandria database"}, "values": {"mean_charges_e": {"La": 1.56, "Pt": -1.5, "In": 0.19}, "charges_of_unlike_sites_e": {"La1": 1.68, "La2": 1.5, "Pt1": -1.44, "Pt2": -1.55, "In1": -0.16, "In2": 0.19, "In3": 0.36, "In4": 0.18}, "mean_basin_volumes_Å3": {"La": 22.5, "Pt": 27.0, "In": 21.3}}, "ground_state": {"method": "r²SCAN", "program": "our DFT code", "energy_above_hull_meV_per_atom": 10, "magnetic_order": "none"}, "run_times": {"this_property": ["Our DFT code, r²SCAN single point with Bader charges (14 atoms, 288 k-points): 29 s on 16 vCPUs (AMD EPYC)."]}}